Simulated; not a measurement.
{"step": "cyclo[C(CH2CH3)CH2CH2CH2CH2CH2]* → cyclo[C(CH2CH3)CH2CH2CH2CH2CH]* + H*", "face": "Ru(10-15)", "about": "Part of a network of reactions for the thermal atomic layer deposition of Ru on itself. The slab was cut from the crystal at rev-vdW-DF2's lattice (a = 2.711, c = 4.276 Å), and is 7.2 Å thick, with its lowest 50% of atoms held. It has narrow (0001) terraces, between steps of both close-packed sorts. In rev-vdW-DF2's tests of this slab with Cl, CO and an adatom, a finer k-mesh than the energies' moved an energy of adsorption by up to 0.01 eV (0.6%), a wider cell (where the site was the same) by 0.01 eV (0.6%), and more held layers by 0.13 eV (7.0%), where the percentages are of those energies' mean size.", "method": "Plane-wave PAW DFT in our DFT code. rev-vdW-DF2 made the structures and vibrations, from starts that learned potentials proposed, and r²SCAN+rVV10, optB88-vdW and RPBE are single points on those structures. optB88-vdW is close kin to rev-vdW-DF2, so their agreement shows little, and RPBE has no dispersion, so it binds large fragments too weakly. A star marks what is adsorbed. Each fragment is alone in its cell on a clean face, where a film that grows is crowded and rough. Energies are electronic, with no zero-point energy unless they say so. The slab is Ru80, with its lowest 40 atoms held, in a cell of 1.35 nm² by 25 Å, with a dipole correction. Its k-mesh is 2×2 shifted for structures and 3×3 for energies, which are extrapolated from a Gaussian smearing of 0.2 eV. Each energy had a search for lower electronic states. rev-vdW-DF2's also tested for a magnet, and the other methods have spin only where it found one. Wavenumbers are with the slab held still, so by the reduced mass the stretch of a bond to one of its atoms is too low, by up to about half where that atom is much the lighter. Reactants and products are each at their lowest found, and apart, from runs that aren't among those timed here. Atoms count as bonded within 1.22 times the sum of their covalent radii plus 0.1 Å, and hollows of different stacking aren't told apart.", "search": "The learned potential PET-MAD began 18 scans and 40 guesses with the bonds half made, and refined the lowest, which it also tried at 24 other places. Another learned potential climbed from 32 copies of the lowest tops. DFT tried 3 of the lowest paths, and a lower one may exist. Moves between sites and conformers are taken to be faster than the step. One calculator jumped between all these structures, which is the likely cause of any warning on its trajectory's energy.", "known_errors": ["Against 15 barriers of small molecules on Ru, Rh, Ir and NiAl, derived from measurements (three are those of functionals that match molecular beams, one of them RPBE), the mean absolute error was 0.41 eV (46% of the mean size) in rev-vdW-DF2, 0.50 (55%) in r²SCAN+rVV10, 0.35 (39%) in optB88-vdW and 0.16 (18%) in RPBE. On average rev-vdW-DF2 put the 7 from the gas 0.56 eV (77%) too low, the 5 splittings on the surface 0.29 eV (31%) too low and the 3 recombinations 0.28 eV (22%) too high. In rev-vdW-DF2, 29 differences between them of over 0.2 eV (0.87 on average) were 58% off, and 86% had the right sign. So rev-vdW-DF2 missed our pass mark (0.2 eV and 25%, with differences under 50% off and 85% right in sign). RPBE met it. Trends between faces are barely tested. No measured case had a halogen, a precursor or a large ligand, or was on Mo or a silicide.", "A random 162 steps were searched again on PET-MAD alone, about three times as hard and from another seed. In rev-vdW-DF2 its top was over 0.1 eV lower (about 14% of a typical barrier) in 24, and that much higher in 11. Only 10 of the lower ones were converged saddles that lead to the products, and those were at most 0.5 eV lower.", "As a test of the program alone, VASP made r²SCAN+rVV10 single points on the same structures for 1099 steps of smaller fragments without spin. Its barriers differed from our DFT code's by a mean 0.004 eV (0.6% of their mean size), and by at most 0.03."], "outcome": "The top is a saddle that was converged on DFT's forces, with a negative curvature along its mode. DFT relaxations from its two sides gave the structures before and after it. Those could stop at 0.05 eV/Å, so either may be a shelf and no true minimum.", "top_above_the_reactants_eV": {"rev-vdW-DF2": 0.21, "r²SCAN+rVV10": 0.18, "optB88-vdW": 0.24, "RPBE": 0.14, "range": "0.10 eV, 52% of their mean size (0.06 eV without RPBE)"}, "reaction_energy_eV": {"rev-vdW-DF2": -0.71, "r²SCAN+rVV10": -0.85, "optB88-vdW": -0.62, "RPBE": -0.7, "range": "0.23 eV, 32% of their mean size (0.23 eV without RPBE)", "signs": "agree"}, "rates": {"about": "By transition-state theory, at kT/h over the highest in free energy of the top and the two sides, with no tunnelling, diffusion or count of equivalent paths. Where two fragments meet, a constant is per site, and is to be multiplied by both coverages. The adsorbate's atoms vibrate harmonically on a rigid slab, with imaginary modes and those under 50 cm⁻¹ raised to that, which understates the entropy of what is loosely bound.", "°C": [200, 300, 400], "forward": {"rev-vdW-DF2_zero_point_change_to_the_top_eV": -0.08, "rev-vdW-DF2_prefactor_over_the_top_at_300_°C_per_s": "9.8e+12", "log10_rate_constant_per_s": {"rev-vdW-DF2": [11.5, 11.8, 12.1], "r²SCAN+rVV10": [11.9, 12.1, 12.3], "optB88-vdW": [11.2, 11.6, 11.8], "RPBE": [12.3, 12.5, 12.6], "range": [1.1, 0.9, 0.8], "range_without_RPBE": [0.7, 0.5, 0.5]}}, "backward": {"rev-vdW-DF2_zero_point_change_to_the_top_eV": 0.04, "rev-vdW-DF2_prefactor_over_the_top_at_300_°C_per_s": "9.3e+12", "log10_rate_constant_per_s": {"rev-vdW-DF2": [2.8, 4.6, 5.9], "r²SCAN+rVV10": [1.6, 3.6, 5.0], "optB88-vdW": [3.4, 5.1, 6.3], "RPBE": [3.6, 5.3, 6.4], "range": [2.0, 1.7, 1.4], "range_without_RPBE": [1.8, 1.5, 1.3]}}}, "in_rev-vdW-DF2": {"apart": {"cyclo[C(CH2CH3)CH2CH2CH2CH2CH2]*": "C to 1 Ru (×2); H to 1 Ru", "cyclo[C(CH2CH3)CH2CH2CH2CH2CH]*": "H to 1 Ru (×2); C to 1 Ru (×2); C to 2 Ru", "H*": "H to 2 Ru"}, "along_the_path": {"before": {"eV_against_the_top_on_the_structures_mesh": -0.02, "parting_C21–H23_Å": 1.24, "bonded": "C to 1 Ru (×2); H to 1 Ru"}, "top": {"eV_against_the_top_on_the_structures_mesh": 0.0, "parting_C21–H23_Å": 1.41, "bonded": "C to 1 Ru (×2); H to 1 Ru"}, "after": {"eV_against_the_top_on_the_structures_mesh": -0.37, "parting_C21–H23_Å": 2.22, "bonded": "C to 1 Ru (×2); H to 2 Ru"}}, "at_the_top": {"bonds_to_the_slab_Å": {"C8–Ru(s)": [2.16], "C21–Ru(s)": [2.27], "H23–Ru(s)": [1.74]}, "own_bonds_Å": {"C1–C5": 1.52, "C5–C8": 1.53, "C8–C9": 1.53, "C9–C12": 1.52, "C12–C15": 1.52, "C15–C18": 1.53, "C8–C21": 1.47, "C18–C21": 1.54, "C21–H23": 1.41}, "bader_charge_e": -0.13, "bader_charges_e": {"C1": 0.02, "C5": 0.05, "C8": -0.11, "C9": 0.05, "C12": 0.04, "C15": 0.05, "C18": 0.04, "C21": -0.11}, "work_function_eV": {"clean": 4.87, "with_it": 4.06}, "d_band_centre_of_the_bonded_atoms_when_clean_eV": -1.32, "largest_move_of_a_slab_atom_Å": 0.1, "wavenumbers_cm-1": "603i 48 54 63 118 138 159 182 201 239 283 361 369 398 460 477 528 605 697 723 749 796 842 858 898 907 958 998 1021 1033 1046 1071 1084 1094 1128 1148 1177 1215 1229 1248 1278 1289 1306 1314 1326 1341 1353 1386 1389 1405 1414 1419 1432 1436 1659 2575 2596 2827 2846 2853 2855 2911 2943 2954 2965 2971 2971 2976 3015", "structure_Å": "C1 0.00 0.00 2.45; H2 0.58 -0.56 3.20; H3 0.43 -0.24 1.46; H4 0.16 1.07 2.62; C5 -1.48 -0.36 2.51; H6 -2.08 0.40 1.93; H7 -1.85 -0.21 3.55; C8 -1.84 -1.78 2.08; C9 -0.95 -2.82 2.76; H10 -0.77 -2.47 3.80; H11 0.04 -2.87 2.28; C12 -1.57 -4.21 2.87; H13 -1.55 -4.75 1.88; H14 -0.94 -4.85 3.50; C15 -3.00 -4.13 3.38; H16 -3.00 -3.62 4.35; H17 -3.42 -5.14 3.54; C18 -3.88 -3.38 2.38; H19 -4.89 -3.19 2.79; H20 -4.05 -4.04 1.50; C21 -3.27 -2.05 1.92; H22 -3.90 -1.18 2.18; H23 -3.76 -2.02 0.61; Ru(s) -2.16 -1.94 -0.05"}}, "run_times": ["a search for a fragment's poses with the learned potential PET-MAD (103 atoms): 688 s on 16 vCPUs (AMD EPYC).", "a search for a step's saddles with the learned potential PET-MAD (103 atoms): 1,152 s on 16 vCPUs (Intel Xeon).", "rev-vdW-DF2 search for a saddle and its ends in our DFT code, with the learned potential PET-MAD choosing the steps (103 atoms): 970 s on 16 vCPUs (AMD EPYC).", "rev-vdW-DF2 relaxation of a slab in our DFT code (80 atoms): 45 s on 16 vCPUs (AMD EPYC).", "rev-vdW-DF2 single point on a slab in our DFT code, with a search for lower electronic states, 3 runs (80 to 103 atoms): 31 to 432 s each on 16 vCPUs (AMD EPYC).", "r²SCAN+rVV10 single point on a slab in our DFT code, with a search for lower electronic states, 2 runs (80 to 103 atoms): 170 to 334 s each on 16 vCPUs (AMD EPYC, Intel Xeon).", "optB88-vdW single point on a slab in our DFT code, with a search for lower electronic states, 2 runs (80 to 103 atoms): 45 to 157 s each on 16 vCPUs (AMD EPYC, Intel Xeon).", "RPBE single point on a slab in our DFT code, with a search for lower electronic states, 2 runs (80 to 103 atoms): 39 to 62 s each on 16 vCPUs (AMD EPYC).", "searches for saddles and their ends with a learned potential, and not DFT (103 atoms): 7 s on one shared H100.", "rev-vdW-DF2 force constants of an adsorbate by finite differences in our DFT code, 4 runs (103 atoms): 699 to 966 s each on 16 vCPUs (AMD EPYC)."]}